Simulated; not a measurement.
{"formula": "BaSc2Sb2", "space_group": "I4/mmm", "property": "relaxed structure and formation energy", "method": {"name": "r²SCAN+rVV10", "program": "dft"}, "notes": ["A learned potential took the relaxation's first steps, and DFT finished it. No distortion of lower symmetry was looked for, except any that an order of spins or orbitals brings, so the crystal may be unstable against one.", "The values with spin–orbit coupling rest on a further run, with no atom moved and the spins started along c. All the others leave it out.", "The hull is built from a list of measured and predicted phases of these elements, in the same method. Most of those were relaxed by a learned potential and then loosely by DFT, which in a few left the potential's cell as it was.", "In our tests the cohesive energies of 22 transition metals missed by 0.4 eV per atom on average, and a compound carries its elements' errors in proportion.", "The states at the Fermi level are averaged over about 0.1 eV.", "The formation energy is relative to bcc Ba, hcp Sc (ferromagnetic in r²SCAN+rVV10, unlike the real metal; the moments lower that metal by about 40 meV per Sc atom) and rhombohedral Sb.", "Our list of phases has no other structure of this formula, so none was compared.", "r²SCAN+rVV10 can give a metal moments that are too large, or that the real one lacks, and can choose the wrong order."], "caution": "Some of these results are doubtful; see the notes after them.", "structure": {"cell": {"a": 4.631, "c": 14.446}, "sites": [["Ba", "2a", 0, 0, 0], ["Sc", "4d", 0, 0.5, 0.25], ["Sb", "4e", 0, 0, 0.3726]], "relaxed_in": "r²SCAN+rVV10", "before_relaxation": {"source": "a calculated one from the Alexandria database", "space_group": "I4/mmm", "cell": {"a": 4.673, "c": 14.402}, "sites": [["Ba", "2a", 0, 0, 0], ["Sc", "4d", 0, 0.5, 0.25], ["Sb", "4e", 0, 0, 0.3729]]}}, "values": {"formation_energy_eV_per_atom": -1.052, "energy_above_hull_meV_per_atom": 67, "cohesive_energy_eV_per_atom": 4.3, "band_gap_eV": 0.0, "states_at_fermi_level_per_eV_per_atom": 0.53, "unenhanced_sommerfeld_coefficient_mJ_per_K2_per_mol_of_atoms": 1.26, "density_g_per_cm3": 5.05, "volume_Å3_per_atom": 30.98, "magnetic_order": "ferromagnetic", "kind_of_order_is_decided_in_this_method": false, "net_moment_μB_per_formula_unit": 1.79, "formation_energy_with_spin_orbit_eV_per_atom": -1.053, "band_gap_with_spin_orbit_eV": 0.0, "states_at_fermi_level_with_spin_orbit_per_eV_per_atom": 0.53, "dimensions_of_bonding": 3, "is_polar": false, "nearest_neighbours_Å": {"Sc–Sb": 2.91, "Ba–Sb": 3.76}, "neighbours": {"Ba": "8 Sb at 3.76 Å", "Sc": "4 Sb at 2.91 Å and 4 Sc at 3.27 Å", "Sb": "4 Sc at 2.91 Å, 1 Sb at 3.68 Å and 4 Ba at 3.76 Å"}, "lowest_mixture_of_other_formulas": [{"formula": "Sc5Sb3", "space_group": "Pnma", "share_of_atoms": 0.533, "formation_energy_eV_per_atom": -0.991, "structure_is_from": "the Materials Project"}, {"formula": "Ba3ScSb3", "space_group": "P2_1/c", "share_of_atoms": 0.467, "formation_energy_eV_per_atom": -1.267, "structure_is_from": "Alexandria"}], "energy_above_that_mixture_meV_per_atom": 67}, "notes_on_the_results": {"notes": ["The magnetic order is undecided, since the lowest states are too close to rank with confidence."], "on_the_method": {"known_error": "On compounds with a large volume per atom in our tests, it missed measured formation enthalpies by 0.06 eV per atom and volumes by 1.7% on average. Its competing phases and elements may have used any of our builds. Put on one zero, their energies agreed within 0.13 meV per atom in nine of ten, but about one magnetic run in fifty ended in another state."}}, "run_times": {"relaxation_and_ground_state": ["The learned potential PET-MAD, first guess at the structure, which DFT may not use (5 atoms): 13 s on 4 vCPUs (Intel Xeon).", "r²SCAN+rVV10 single point, 7 runs: from 5 s (5 atoms, 288 k-points, light settings) to 20 s (5 atoms, 576 k-points, spin-polarised) on 4 vCPUs (AMD EPYC), summing to 83 s.", "r²SCAN+rVV10 single point, 6 runs (spin-polarised): from 4 s (10 atoms, 144 k-points, light settings) to 21 s (20 atoms, 72 k-points, light settings) on 16 vCPUs (AMD EPYC), summing to 63 s.", "r²SCAN+rVV10 relaxation (5 atoms, 243 k-points, spin-polarised, 5 steps): 8 s on 16 vCPUs (AMD EPYC).", "r²SCAN+rVV10 single point (5 atoms, 288 k-points, spin-polarised, light settings): 30 s on 4 vCPUs (AMD EPYC).", "r²SCAN+rVV10 single point with band energies (5 atoms, 576 k-points, bands at 153 k-points, spin-polarised): 11 s on 16 vCPUs (AMD EPYC).", "r²SCAN+rVV10 single point with density of states (5 atoms, 147 k-points, 1,176-point k-mesh for the density of states, spin-polarised): 8 s on 16 vCPUs (AMD EPYC).", "r²SCAN+rVV10+SOC single point with density of states (5 atoms, 147 k-points, 1,176-point k-mesh for the density of states): 14 s on 16 vCPUs (AMD EPYC).", "Together these used 36 vCPU-minutes."]}}